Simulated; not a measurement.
{"material": "amorphous SiO₂/largely crystalline HfO₂ with an oxide layer of 75% Hg and 25% Ta", "family": "dipole layers between amorphous silica and largely crystalline hafnia", "design": {"dopant": "Hg", "codopant": "Ta", "share": 25}, "added_cations_1e14_per_cm2": {"Hg": 5.44, "Ta": 1.81}, "method": "Learned potentials made this structure. NEP89 quenched the two films, and PET-MAD relaxed them, and then, with every mass set to 25 u, melted the middle of the stack at 5000 K, held it at 3200 K for 4.5 ps, cooled it to 1400 K in 9 ps and then to 100 K, and relaxed it. r²SCAN at 500 eV (PAW, Γ point, dipole correction) then relaxed it for up to 12 steps, towards 0.12 eV/Å. Atoms tagged 0 stayed where the potentials put them, and those tagged 2 moved as one body. The undoped stacks' and crystalline oxides' values were calculated beforehand in the DFT code, with the same PAW files. A threshold shift is the vacuum step of a blank, which is the same stack with a layer of HfO₂, less this stack's.", "check_against_measurements": "This method missed its check: for six elements, differences between mean shifts were 0.32 V off, where 0.25 was allowed and predicting no change gives 0.44. That supports a large change's direction, and not its size. The other quantities are unchecked. No measured shift was compared for Hg.", "limits": "There is no silicon channel, gate metal or fixed charge, and the layer was put at the interface by hand. The potentials have no explicit long-range electrostatics. PET-MAD's energies favour large dipoles more than r²SCAN's do, so it probably exaggerates differences between layers. The slab's free faces can set its gap. The melt's height is fixed by an assumed volume for each oxide, which the added thickness mostly repeats.", "note": "This is one small glass. Its step scatters from glass to glass by 0.6 to 1.2 V, depending on the layer, so only the mean of many is a prediction. A state's shares are as the DFT code divides it among the atoms, and another division would give other shares.", "zero_of_the_shifts": "The blank only adds HfO₂ to HfO₂, which should shift nothing, yet its vacuum step lies 0.26 ± 0.05 V from that of the stack with no layer, for an unknown cause. So the zero of these shifts is unsure by about that much, and those from the blank were mostly more negative than the measured ones.", "r2SCAN": {"vacuum_step_hafnia_less_silica_eV": -0.717, "slab_gap_eV": 2.364, "highest_filled_state_shares": {"Si": 0.0, "O": 0.78, "Hf": 0.04, "Ta": 0.0, "Hg": 0.17}, "lowest_empty_state_shares": {"Si": 0.01, "O": 0.5, "Hf": 0.03, "Ta": 0.05, "Hg": 0.41}, "threshold_shift_V": -1.304, "largest_force_left_eV_per_angstrom": 0.277, "dopants": {"Hg": {"effective_coordination_number": 2.98, "oxygen_bond_angstrom": 2.117, "share_of_its_oxygens_on_Si": 0.18, "share_of_its_oxygens_on_Hf": 0.65}, "Ta": {"effective_coordination_number": 4.98, "oxygen_bond_angstrom": 1.947, "share_of_its_oxygens_on_Si": 0.0, "share_of_its_oxygens_on_Hf": 0.73}}, "Si_O_Si_bridges": 46, "oxygens_on_one_Si": 4, "O_O_bonds": 0}, "structure_from_the_learned_potentials": {"cell_angstrom": [10.5, 10.5, 29.0], "elements": "Si O O Si O O Si O O O O O O O O O O O Si Si O Si O O O O Si Si O O Si O O Si Si O Si O Si Si O O O O Si Si O O O O O O O Si Si O O O Si Si Si O O Si O O O Si O O O Si O Hf Hf O Hf O O O Hf O O Hf O O O O O O Hf Hf Hf O O O O Hf O Hf Hf O O Hf Hf O O Hf O Hf Hf O Hf O Hf O Hf O O O O O Hf O O Hf O O O Hf O O O O O O O O O O O Hf O Hf O O Ta Hg O O O O Hg O Hg O Hg Ta O Hg Hg O O", "tags": "1101100101110010011011110110010001000101000001111001001000110110100010101112221221122122211212112222111212211222211211112211221211212112212211121111111111111111111", "positions_angstrom": [[5.031, 9.085, 10.785], [3.418, 6.605, 9.709], [6.627, 9.704, 5.292], [9.978, 1.049, 11.021], [8.401, 8.656, 12.584], [6.718, 4.893, 7.485], [4.509, 2.993, 8.198], [5.897, 2.9, 9.01], [7.6, 8.615, 7.583], [0.959, 3.534, 13.446], [7.014, 6.504, 12.212], [5.753, 8.17, 9.652], [5.556, 5.339, 5.148], [1.045, 4.351, 5.809], [4.242, 10.146, 9.864], [8.348, 3.036, 8.149], [1.243, 9.675, 5.422], [7.41, 4.511, 10.225], [0.167, 6.308, 10.653], [0.204, 8.68, 6.199], [3.905, 8.236, 11.618], [7.761, 9.755, 11.58], [0.573, 1.221, 12.193], [1.99, 8.785, 9.927], [4.457, 6.346, 7.268], [8.546, 0.667, 11.704], [2.691, 7.582, 10.754], [7.862, 9.688, 6.368], [9.864, 2.401, 6.112], [0.387, 5.015, 9.727], [4.021, 10.445, 8.308], [7.293, 3.114, 5.7], [2.915, 6.08, 5.175], [0.644, 3.416, 9.717], [3.371, 5.82, 8.33], [4.822, 3.277, 6.619], [7.117, 3.914, 8.729], [7.983, 9.39, 10.016], [1.555, 5.878, 6.064], [7.814, 5.932, 10.899], [3.652, 4.265, 8.748], [3.831, 10.454, 5.188], [1.917, 5.953, 7.646], [3.85, 1.557, 8.398], [6.113, 4.17, 6.147], [1.592, 2.495, 12.354], [7.834, 6.809, 9.542], [9.351, 5.878, 11.504], [6.122, 9.789, 11.773], [1.891, 1.73, 6.041], [5.171, 9.845, 7.326], [1.792, 3.135, 10.843], [8.015, 0.734, 6.857], [0.844, 2.901, 6.545], [7.766, 7.398, 13.459], [9.223, 9.119, 5.69], [2.683, 10.059, 7.472], [0.941, 3.118, 8.159], [0.481, 8.999, 9.39], [7.282, 8.254, 9.116], [2.395, 0.167, 5.986], [2.638, 2.254, 18.037], [6.465, 2.489, 14.57], [8.362, 2.306, 6.678], [10.458, 10.396, 9.983], [4.749, 7.971, 5.269], [0.517, 7.113, 5.807], [4.431, 6.442, 5.654], [10.238, 7.656, 9.895], [0.293, 8.938, 7.806], [9.908, 2.475, 10.234], [5.069, 9.499, 5.727], [1.338, 7.742, 15.418], [6.5, 2.015, 19.799], [9.299, 0.126, 18.039], [3.796, 9.062, 22.032], [4.914, 7.314, 22.321], [6.279, 0.311, 23.794], [7.708, 0.411, 19.364], [3.795, 5.568, 22.033], [4.912, 0.313, 22.319], [10.442, 7.325, 20.242], [6.873, 8.127, 14.609], [7.577, 9.056, 23.422], [3.796, 2.065, 22.031], [5.267, 5.584, 18.331], [9.047, 5.56, 22.033], [6.323, 2.057, 21.835], [8.722, 0.307, 23.844], [7.758, 0.381, 16.574], [9.142, 7.253, 18.667], [2.329, 9.061, 23.426], [1.417, 5.581, 19.733], [3.472, 3.815, 23.845], [5.196, 3.749, 20.146], [0.031, 5.743, 18.231], [8.721, 3.805, 23.843], [4.911, 3.816, 22.319], [8.726, 7.309, 23.85], [7.574, 2.056, 23.42], [6.348, 9.048, 16.326], [0.043, 8.868, 18.147], [2.386, 0.311, 19.794], [2.326, 2.063, 23.421], [4.034, 7.317, 18.47], [1.03, 3.814, 23.795], [9.048, 9.056, 22.032], [1.372, 9.1, 19.78], [1.519, 6.707, 11.506], [10.166, 7.308, 22.324], [10.162, 3.808, 22.32], [1.077, 9.052, 21.842], [7.577, 5.558, 23.422], [10.363, 0.149, 20.101], [6.572, 9.122, 19.754], [3.478, 7.316, 23.852], [1.302, 2.049, 19.659], [7.711, 7.32, 20.064], [5.358, 0.257, 16.033], [5.328, 0.314, 20.255], [6.325, 9.055, 21.838], [6.284, 7.309, 23.795], [3.922, 3.856, 18.353], [2.473, 3.837, 19.901], [6.28, 3.812, 23.793], [2.326, 5.564, 23.425], [7.769, 3.623, 19.656], [1.073, 2.057, 21.837], [2.954, 1.882, 12.913], [9.355, 3.923, 18.218], [6.324, 5.559, 21.837], [5.194, 7.391, 20.168], [1.074, 5.557, 21.839], [10.446, 3.862, 20.066], [0.351, 3.901, 16.44], [3.472, 0.315, 23.844], [9.046, 2.056, 22.029], [5.303, 9.071, 18.218], [1.035, 7.308, 23.8], [1.031, 0.313, 23.794], [10.228, 1.951, 18.259], [6.672, 5.456, 19.715], [7.882, 8.705, 17.857], [10.162, 0.308, 22.32], [10.278, 10.36, 16.246], [8.771, 6.416, 14.268], [1.331, 9.314, 16.403], [3.864, 0.406, 17.901], [2.783, 5.621, 18.061], [2.541, 8.832, 17.871], [4.226, 3.749, 16.225], [5.569, 2.278, 17.993], [4.668, 5.655, 15.763], [8.063, 5.618, 18.164], [1.393, 2.161, 15.83], [4.813, 7.592, 16.382], [1.084, 5.78, 15.99], [6.628, 1.894, 16.337], [2.516, 7.348, 19.932], [4.662, 2.259, 13.768], [9.961, 4.868, 13.732], [2.321, 0.228, 15.682], [8.003, 3.006, 16.94]]}, "structure_after_r2SCAN": {"cell_angstrom": [10.5, 10.5, 29.0], "elements": "Si O O Si O O Si O O O O O O O O O O O Si Si O Si O O O O Si Si O O Si O O Si Si O Si O Si Si O O O O Si Si O O O O O O O Si Si O O O Si Si Si O O Si O O O Si O O O Si O Hf Hf O Hf O O O Hf O O Hf O O O O O O Hf Hf Hf O O O O Hf O Hf Hf O O Hf Hf O O Hf O Hf Hf O Hf O Hf O Hf O O O O O Hf O O Hf O O O Hf O O O O O O O O O O O Hf O Hf O O Ta Hg O O O O Hg O Hg O Hg Ta O Hg Hg O O", "tags": "1101100101110010011011110110010001000101000001111001001000110110100010101112221221122122211212112222111212211222211211112211221211212112212211121111111111111111111", "positions_angstrom": [[5.085, 9.067, 10.774], [3.435, 6.613, 9.706], [6.627, 9.704, 5.292], [10.016, 1.041, 11.063], [8.439, 8.588, 12.593], [6.718, 4.893, 7.485], [4.509, 2.993, 8.198], [5.893, 2.907, 9.013], [7.6, 8.615, 7.583], [1.349, 3.616, 13.284], [7.088, 6.423, 12.111], [5.811, 8.134, 9.664], [5.556, 5.339, 5.148], [1.045, 4.351, 5.809], [4.308, 10.136, 9.852], [8.348, 3.036, 8.149], [1.243, 9.675, 5.422], [7.446, 4.467, 10.214], [0.274, 6.283, 10.64], [0.204, 8.68, 6.199], [3.953, 8.245, 11.614], [7.818, 9.705, 11.601], [0.56, 1.257, 12.273], [2.041, 8.796, 9.911], [4.457, 6.346, 7.268], [8.587, 0.621, 11.72], [2.735, 7.602, 10.759], [7.862, 9.688, 6.368], [9.864, 2.401, 6.112], [0.62, 4.951, 9.83], [4.021, 10.445, 8.308], [7.293, 3.114, 5.7], [2.915, 6.08, 5.175], [0.742, 3.339, 9.737], [3.371, 5.82, 8.33], [4.822, 3.277, 6.619], [7.117, 3.914, 8.729], [8.056, 9.315, 10.041], [1.555, 5.878, 6.064], [7.901, 5.886, 10.817], [3.652, 4.265, 8.748], [3.831, 10.454, 5.188], [1.917, 5.953, 7.646], [3.85, 1.557, 8.398], [6.113, 4.17, 6.147], [1.75, 2.384, 12.31], [7.899, 6.757, 9.456], [9.427, 5.831, 11.412], [6.175, 9.771, 11.762], [1.891, 1.73, 6.041], [5.171, 9.845, 7.326], [1.932, 2.886, 10.744], [8.015, 0.734, 6.857], [0.844, 2.901, 6.545], [7.877, 7.229, 13.361], [9.223, 9.119, 5.69], [2.683, 10.059, 7.472], [0.941, 3.118, 8.159], [0.522, 8.991, 9.389], [7.333, 8.219, 9.112], [2.395, 0.167, 5.986], [2.668, 1.409, 17.946], [6.632, 1.374, 14.376], [8.362, 2.306, 6.678], [10.512, 10.377, 10.032], [4.749, 7.971, 5.269], [0.517, 7.113, 5.807], [4.431, 6.442, 5.654], [10.326, 7.602, 9.849], [0.293, 8.938, 7.806], [9.958, 2.466, 10.262], [5.069, 9.499, 5.727], [1.396, 6.611, 15.328], [6.742, 0.934, 19.774], [9.33, -0.893, 17.888], [4.058, 8.026, 21.992], [5.176, 6.278, 22.28], [6.541, -0.725, 23.753], [7.955, -0.678, 19.44], [4.057, 4.532, 21.992], [5.173, -0.723, 22.278], [10.664, 6.288, 20.174], [6.889, 7.727, 14.519], [7.839, 8.02, 23.381], [4.058, 1.029, 21.99], [5.426, 4.52, 18.336], [9.309, 4.524, 21.992], [6.585, 1.021, 21.794], [8.983, -0.729, 23.803], [7.699, -0.47, 16.692], [9.315, 6.241, 18.624], [2.59, 8.025, 23.385], [1.613, 4.534, 19.672], [3.734, 2.779, 23.804], [5.44, 2.73, 20.154], [0.203, 4.709, 18.155], [8.983, 2.769, 23.802], [5.173, 2.78, 22.278], [8.988, 6.273, 23.809], [7.836, 1.02, 23.379], [6.441, 8.267, 16.349], [0.181, 7.9, 18.123], [2.62, -0.727, 19.51], [2.588, 1.027, 23.38], [4.235, 6.283, 18.399], [1.292, 2.778, 23.754], [9.31, 8.02, 21.992], [1.574, 8.07, 19.706], [1.568, 6.754, 11.54], [10.427, 6.272, 22.284], [10.423, 2.772, 22.279], [1.339, 8.016, 21.801], [7.838, 4.522, 23.381], [10.696, -0.798, 20.12], [6.728, 8.083, 19.715], [3.74, 6.28, 23.811], [1.414, 1.007, 19.591], [7.928, 6.287, 20.028], [5.333, -0.584, 16.009], [5.548, -0.734, 20.232], [6.586, 8.019, 21.797], [6.546, 6.273, 23.754], [4.133, 2.776, 18.455], [2.729, 2.836, 19.957], [6.542, 2.776, 23.752], [2.588, 4.528, 23.384], [7.978, 2.58, 19.576], [1.335, 1.021, 21.796], [3.028, 1.59, 12.823], [9.496, 2.903, 18.103], [6.586, 4.523, 21.796], [5.41, 6.343, 20.113], [1.336, 4.521, 21.798], [10.68, 2.815, 19.956], [0.38, 2.787, 16.327], [3.734, -0.721, 23.803], [9.308, 1.02, 21.988], [5.408, 8.049, 18.202], [1.296, 6.272, 23.759], [1.292, -0.723, 23.754], [10.293, 0.89, 18.177], [6.879, 4.417, 19.684], [8.015, 7.714, 17.814], [10.424, -0.728, 22.279], [10.206, 9.128, 16.098], [8.956, 6.28, 14.096], [1.331, 8.166, 16.323], [3.868, -0.558, 17.657], [2.974, 4.52, 17.939], [2.638, 7.683, 17.714], [5.016, 2.588, 16.216], [5.648, 1.197, 18.102], [5.274, 4.562, 15.81], [8.226, 4.616, 18.105], [1.31, 1.027, 15.806], [5.142, 6.503, 16.351], [1.415, 4.607, 16.038], [6.562, 1.147, 16.248], [2.725, 6.3, 19.845], [4.837, 1.548, 13.544], [10.314, 4.891, 13.596], [2.24, -0.839, 15.603], [8.021, 2.132, 16.833]]}, "run_times": ["melt and quench of 2 cells with the learned potential PET-MAD, 64 runs (163 atoms): 2,090 to 4,747 s each on 4 vCPUs (AMD EPYC, Intel Xeon).", "r²SCAN relaxation, 121 runs (163 atoms): 178 to 1,068 s each on 16 vCPUs (AMD EPYC, Intel Xeon).", "HSE06 single point, 3 runs (163 atoms): 569 to 988 s each on 16 vCPUs (AMD EPYC, Intel Xeon)."]}